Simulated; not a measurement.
{"formula": "SrNb3O7N", "space_group": "Cm", "property": "Bader charges", "method": {"name": "r²SCAN, with Bader's analysis of the density", "program": "our DFT code", "known_error": "In our tests on over 100 crystals, our DFT code's and VASP's mean charges of an element differed by 0.01 e in the median, and by about 0.3 e at most, in perchlorates, where our DFT code's match a calculation with all the electrons."}, "notes": ["Sites are numbered by element in the order of the structure's list, and are given only where an element's atoms differ by 0.05 e or more.", "A Bader charge is not an oxidation state: in a salt it's usually smaller, and in an alloy it also counts how the atoms share the space.", "Our own script averages the atoms' charges, and gives any maximum of the density on a bond between two like atoms of a non-metal or metalloid to those atoms.", "The remaining notes are on the crystal's structure and ground state.", "The gap in r²SCAN is typically 20 to 30% too narrow, by our tests."], "values": {"mean_charges_e": {"Sr": 1.68, "Nb": 2.76, "O": -1.21, "N": -1.51}, "charges_of_unlike_sites_e": {"Nb1": 2.81, "Nb2": 2.82, "Nb3": 2.83, "Nb4": 2.61, "Nb5": 2.73, "Nb6": 2.78, "O1": -1.24, "O2": -1.31, "O3": -1.15, "O4": -1.14, "O5": -1.29, "O6": -1.2, "O7": -1.18, "O8": -1.21, "O9": -1.22, "O10": -1.11, "O11": -1.1, "O12": -1.26, "O13": -1.25, "O14": -1.26, "N1": -1.48, "N2": -1.55}, "mean_basin_volumes_Å3": {"Sr": 19.1, "Nb": 9.7, "O": 15.4, "N": 15.0}}, "structure": {"cell": {"a": 20.502, "b": 3.795, "c": 8.864, "beta": 90.62}, "sites": [["Sr", "2a", 0, 0, 0], ["Sr", "2a", 0.0377, 0, 0.4945], ["Nb", "2a", 0.2525, 0, 0.9746], ["Nb", "2a", 0.3844, 0, 0.2905], ["Nb", "2a", 0.3932, 0, 0.6851], ["Nb", "2a", 0.6422, 0, 0.8094], ["Nb", "2a", 0.6436, 0, 0.1831], ["Nb", "2a", 0.7778, 0, 0.4981], ["O", "2a", 0.1708, 0, 0.16], ["O", "2a", 0.3107, 0, 0.4957], ["O", "2a", 0.3162, 0, 0.1519], ["O", "2a", 0.317, 0, 0.8349], ["O", "2a", 0.4443, 0, 0.5023], ["O", "2a", 0.4545, 0, 0.1692], ["O", "2a", 0.4561, 0, 0.8273], ["O", "2a", 0.5789, 0, 0.6641], ["O", "2a", 0.5818, 0, 0.3284], ["O", "2a", 0.7223, 0, 0.6509], ["O", "2a", 0.7247, 0, 0.3379], ["O", "2a", 0.7321, 0, 0.0078], ["O", "2a", 0.8698, 0, 0.6581], ["O", "2a", 0.8715, 0, 0.3429], ["N", "2a", 0.174, 0, 0.8381], ["N", "2a", 0.5917, 0, 0.9992]], "relaxed_in": "r²SCAN", "starting_structure": "a calculated one from the Alexandria database"}, "ground_state": {"method": "r²SCAN", "program": "our DFT code", "energy_above_hull_meV_per_atom": 104, "magnetic_order": "none"}, "run_times": {"this_property": ["Our DFT code, r²SCAN single point with Bader charges (24 atoms, 120 k-points): 22 s on 16 vCPUs (AMD EPYC)."]}}